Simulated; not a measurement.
{"material": "amorphous SiO₂/largely crystalline HfO₂ with an oxide layer of 50% Be and 50% Nb, at 10.9×10¹⁴ cations/cm²", "family": "thinner and thicker dipole layers between amorphous silica and largely crystalline hafnia", "design": {"dopant": "Nb", "codopant": "Be", "share": 50, "cations": 12}, "added_cations_1e14_per_cm2": {"Be": 5.44, "Nb": 5.44}, "method": "Learned potentials made this structure. NEP89 quenched the two films, and PET-MAD relaxed them, and then, with every mass set to 25 u, melted the middle of the stack at 5000 K, held it at 3200 K for 4.5 ps, cooled it to 1400 K in 9 ps and then to 100 K, and relaxed it. r²SCAN at 500 eV (PAW, Γ point, dipole correction) then relaxed it for up to 12 steps, towards 0.12 eV/Å. Atoms tagged 0 stayed where the potentials put them, and those tagged 2 moved as one body. The undoped stacks' and crystalline oxides' values were calculated beforehand in the DFT code, with the same PAW files. A threshold shift is the vacuum step of a blank, which is the same stack with a layer of HfO₂, less this stack's. The blank's layer has as many cations as this one. What HSE06 adds to the blank is taken from a blank with eight. No cell was tested for whether bonds still join the silica to the hafnia.", "check_against_measurements": "At this dose the method failed its check. With La, Al and Y, mean shifts from the blank were 0.37 V off, where predicting no shift gives 0.29, though the three came out in the measured order. From the stack with no layer, which wasn't the check's zero, they were 0.20 V off. The measured values were interpolated or scaled from other doses, and the other elements and quantities are unchecked at this one. No measured shift was compared for Be. No measured shift was compared for Nb.", "limits": "There is no silicon channel, gate metal or fixed charge, and the layer was put at the interface by hand. The potentials have no explicit long-range electrostatics. PET-MAD's energies favour large dipoles more than r²SCAN's do, so it probably exaggerates differences between layers. The slab's free faces can set its gap. The melt's height is fixed by an assumed volume for each oxide, which the added thickness mostly repeats.", "note": "This is one small glass. Its step scatters from glass to glass by 0.6 to 1.2 V, depending on the layer, so only the mean of many is a prediction. A state's shares are as the DFT code divides it among the atoms, and another division would give other shares.", "zero_of_the_shifts": "The blank only adds HfO₂ to HfO₂, which should shift nothing, yet its vacuum step lies 0.41 ± 0.05 V from that of the stack with no layer, for an unknown cause. So the zero of these shifts is unsure by about that much, and those from the blank were mostly more negative than the measured ones. This layer's mean shift is negative from the blank and positive from the stack with no layer, so the calculation doesn't show which way it moves a threshold.", "threshold_shift_of_all_cells_V": {"mean": -0.128, "standard_error": 0.07, "cells": 126, "mean_from_the_stack_with_no_layer": 0.292}, "r2SCAN": {"vacuum_step_hafnia_less_silica_eV": -1.211, "slab_gap_eV": 3.043, "highest_filled_state_shares": {"O": 0.95, "Si": 0.0, "Hf": 0.05, "Be": 0.0, "Nb": 0.0}, "lowest_empty_state_shares": {"O": 0.3, "Si": 0.01, "Hf": 0.02, "Be": 0.0, "Nb": 0.66}, "threshold_shift_V": 0.126, "largest_force_left_eV_per_angstrom": 1.16, "dopants": {"Be": {"effective_coordination_number": 3.54, "oxygen_bond_angstrom": 1.605, "share_of_its_oxygens_on_Si": 0.05, "share_of_its_oxygens_on_Hf": 0.84}, "Nb": {"effective_coordination_number": 5.26, "oxygen_bond_angstrom": 1.957, "share_of_its_oxygens_on_Si": 0.1, "share_of_its_oxygens_on_Hf": 0.76}}, "Si_O_Si_bridges": 46, "oxygens_on_one_Si": 4, "O_O_bonds": 0}, "structure_from_the_learned_potentials": {"cell_angstrom": [10.5, 10.5, 30.0], "elements": "O O O Si O O Si O O Si Si Si O O Si Si O Si O Si O Si Si Si O O Si O Si O O O Si Si O O Si O O Si O O Si O O O O O O O O O O Si O Si Si O O Si O O O O O O O O Si O O O O O O O Hf Hf Hf Hf Hf Hf O Hf O Hf O O O O Hf O Hf O O O Hf O O Hf O O O O O O Hf Hf O O O O Hf Hf O O O O O O O O O O Hf O O O O O Hf Hf Hf Hf O Hf O Hf O O O O O Hf O O O O Be Nb Nb O Be O O O O O Nb Be O O O O O Nb O Nb O Be Be Nb Be O O O O", "tags": "100100001000001110111101111100100010100001000010111100110001100001110101211222212111111212221122221122111111212121212111212221212211222212121221111111111111111111111111111111111", "positions_angstrom": [[1.248, 0.072, 12.857], [1.394, 6.51, 7.559], [8.62, 4.161, 5.302], [0.397, 6.311, 11.088], [8.257, 10.079, 8.842], [5.277, 7.773, 5.774], [3.845, 8.242, 6.342], [9.301, 0.424, 6.74], [5.829, 8.174, 12.696], [4.896, 7.31, 9.052], [1.675, 0.043, 8.927], [8.517, 4.153, 8.43], [9.757, 8.275, 7.473], [2.667, 0.768, 7.89], [8.327, 10.079, 10.506], [6.904, 2.25, 11.195], [5.598, 2.379, 12.138], [6.628, 7.547, 6.628], [4.313, 5.949, 9.736], [2.56, 0.258, 11.982], [4.026, 2.238, 10.029], [7.305, 7.655, 12.315], [4.367, 3.67, 6.344], [4.481, 8.33, 11.827], [9.747, 0.028, 11.162], [9.885, 5.131, 11.553], [8.314, 4.888, 11.295], [9.596, 9.432, 13.509], [2.022, 5.938, 6.177], [6.277, 7.185, 8.194], [7.939, 8.614, 11.164], [3.202, 4.806, 6.21], [3.911, 0.792, 6.88], [8.727, 9.536, 7.391], [6.517, 2.636, 9.656], [3.847, 7.892, 7.946], [10.145, 0.269, 12.751], [3.892, 2.138, 5.922], [4.679, 3.568, 7.934], [0.535, 7.675, 8.28], [0.061, 2.708, 6.471], [7.933, 3.38, 11.742], [7.195, 4.681, 5.972], [7.486, 8.92, 6.56], [1.434, 8.998, 8.524], [0.747, 5.16, 5.46], [6.459, 5.449, 15.234], [3.81, 9.864, 6.099], [0.01, 7.116, 9.73], [7.313, 0.693, 11.124], [7.976, 7.591, 13.815], [3.074, 1.752, 12.356], [7.202, 4.192, 7.51], [10.064, 4.243, 6.121], [7.378, 6.089, 11.866], [3.413, 5.684, 11.082], [5.148, 2.332, 8.862], [7.341, 6.294, 5.911], [0.371, 0.977, 8.726], [4.111, 2.696, 11.585], [2.223, 0.093, 10.42], [2.702, 7.331, 5.587], [9.688, 4.899, 7.573], [8.979, 2.593, 8.546], [5.714, 4.137, 5.494], [1.831, 5.639, 10.8], [3.827, 4.28, 11.752], [8.15, 4.996, 9.709], [9.943, 1.676, 7.595], [4.959, 8.398, 10.262], [5.21, 1.019, 7.876], [3.68, 9.628, 12.314], [10.032, 0.802, 24.698], [10.21, 1.806, 20.496], [9.852, 9.747, 21.066], [1.282, 3.195, 22.682], [3.035, 4.612, 23.164], [1.282, 1.95, 24.27], [8.288, 7.194, 24.273], [2.319, 6.85, 15.874], [6.534, 4.613, 23.163], [8.481, 2.794, 20.515], [6.541, 9.583, 21.114], [5.029, 4.791, 16.734], [9.212, 6.758, 15.688], [2.865, 2.074, 17.36], [1.766, 1.112, 16.029], [8.294, 8.444, 22.691], [8.357, 1.889, 18.504], [1.284, 5.723, 22.883], [10.035, 9.858, 23.176], [1.286, 8.444, 22.69], [1.02, 0.074, 20.096], [2.247, 1.572, 20.417], [10.038, 8.491, 24.653], [3.034, 8.493, 24.646], [8.283, 1.947, 24.268], [3.032, 3.245, 24.638], [6.51, 2.13, 20.222], [6.177, 1.592, 18.209], [10.033, 3.243, 24.644], [4.783, 0.474, 22.879], [0.181, 0.137, 18.258], [6.576, 3.262, 17.069], [5.612, 9.834, 18.791], [9.965, 4.316, 21.093], [8.257, 8.61, 20.527], [1.306, 3.276, 20.485], [4.785, 5.727, 22.875], [8.76, 6.652, 20.096], [6.531, 3.244, 24.634], [3.063, 4.239, 20.994], [3.032, 9.861, 23.172], [4.76, 8.621, 20.478], [3.038, 6.05, 24.692], [7.115, 0.197, 16.951], [8.286, 0.471, 22.884], [9.284, 1.818, 16.131], [8.555, 4.333, 19.118], [3.898, 7.988, 18.633], [3.033, 0.804, 24.694], [6.619, 4.576, 20.992], [1.281, 0.472, 22.885], [4.781, 3.2, 22.68], [6.533, 9.862, 23.172], [4.643, 0.848, 16.87], [6.535, 6.05, 24.691], [1.425, 7.905, 17.467], [8.289, 3.195, 22.682], [8.286, 5.724, 22.88], [1.256, 9.794, 16.515], [4.872, 3.512, 20.446], [4.782, 1.95, 24.264], [4.786, 7.197, 24.27], [10.034, 6.048, 24.696], [10.035, 4.61, 23.168], [4.38, 2.392, 18.871], [1.285, 7.195, 24.274], [0.789, 5.532, 19.433], [6.536, 8.492, 24.644], [2.96, 9.603, 21.078], [4.784, 8.449, 22.688], [6.531, 0.804, 24.692], [8.659, 3.552, 17.058], [1.114, 8.364, 19.926], [1.546, 3.233, 18.421], [3.632, 6.962, 12.062], [2.649, 10.359, 18.188], [6.868, 9.302, 17.801], [7.301, 6.962, 15.682], [8.986, 0.274, 17.281], [3.295, 8.844, 15.95], [2.024, 8.22, 21.247], [2.407, 5.636, 17.573], [10.329, 4.718, 17.066], [5.234, 4.956, 18.884], [7.312, 5.96, 17.529], [6.331, 7.32, 20.07], [4.176, 9.583, 17.392], [10.144, 5.196, 15.554], [6.338, 8.282, 16.649], [0.839, 5.969, 14.806], [1.194, 8.485, 14.866], [8.236, 9.255, 18.616], [3.734, 3.448, 16.298], [7.033, 5.736, 19.378], [9.143, 3.994, 15.058], [10.167, 7.735, 14.122], [4.139, 6.221, 15.704], [9.43, 2.498, 14.635], [1.102, 4.704, 17.96], [2.118, 6.97, 19.075], [9.773, 5.433, 19.958], [9.745, 9.581, 16.108], [9.648, 1.616, 13.431], [0.29, 7.299, 12.385], [3.096, 7.1, 20.782]]}, "structure_after_r2SCAN": {"cell_angstrom": [10.5, 10.5, 30.0], "elements": "O O O Si O O Si O O Si Si Si O O Si Si O Si O Si O Si Si Si O O Si O Si O O O Si Si O O Si O O Si O O Si O O O O O O O O O O Si O Si Si O O Si O O O O O O O O Si O O O O O O O Hf Hf Hf Hf Hf Hf O Hf O Hf O O O O Hf O Hf O O O Hf O O Hf O O O O O O Hf Hf O O O O Hf Hf O O O O O O O O O O Hf O O O O O Hf Hf Hf Hf O Hf O Hf O O O O O Hf O O O O Be Nb Nb O Be O O O O O Nb Be O O O O O Nb O Nb O Be Be Nb Be O O O O", "tags": "100100001000001110111101111100100010100001000010111100110001100001110101211222212111111212221122221122111111212121212111212221212211222212121221111111111111111111111111111111111", "positions_angstrom": [[1.446, -0.264, 12.824], [1.394, 6.51, 7.559], [8.62, 4.161, 5.302], [0.53, 6.358, 11.103], [8.257, 10.079, 8.842], [5.277, 7.773, 5.774], [3.845, 8.242, 6.342], [9.301, 0.424, 6.74], [5.885, 8.158, 12.683], [4.896, 7.31, 9.052], [1.675, 0.043, 8.927], [8.517, 4.153, 8.43], [9.757, 8.275, 7.473], [2.667, 0.768, 7.89], [8.396, 10.042, 10.492], [6.973, 2.258, 11.187], [5.648, 2.31, 12.118], [6.628, 7.547, 6.628], [4.335, 5.944, 9.725], [2.701, 0.234, 11.934], [4.042, 2.245, 10.04], [7.344, 7.622, 12.276], [4.367, 3.67, 6.344], [4.572, 8.323, 11.79], [9.888, -0.169, 11.099], [9.872, 5.366, 11.684], [8.358, 4.933, 11.312], [9.804, 9.413, 13.588], [2.022, 5.938, 6.177], [6.277, 7.185, 8.194], [7.963, 8.594, 11.134], [3.202, 4.806, 6.21], [3.911, 0.792, 6.88], [8.727, 9.536, 7.391], [6.531, 2.615, 9.654], [3.847, 7.892, 7.946], [10.346, 0.133, 12.647], [3.892, 2.138, 5.922], [4.679, 3.568, 7.934], [0.535, 7.675, 8.28], [0.061, 2.708, 6.471], [7.984, 3.411, 11.727], [7.195, 4.681, 5.972], [7.486, 8.92, 6.56], [1.434, 8.998, 8.524], [0.747, 5.16, 5.46], [7.94, 4.962, 15.032], [3.81, 9.864, 6.099], [0.067, 7.115, 9.742], [7.5, 0.732, 11.144], [8.046, 7.551, 13.718], [3.068, 1.757, 12.343], [7.202, 4.192, 7.51], [10.064, 4.243, 6.121], [7.299, 6.07, 11.791], [3.457, 5.657, 11.077], [5.148, 2.332, 8.862], [7.341, 6.294, 5.911], [0.371, 0.977, 8.726], [4.162, 2.688, 11.6], [2.263, 0.106, 10.401], [2.702, 7.331, 5.587], [9.688, 4.899, 7.573], [8.979, 2.593, 8.546], [5.714, 4.137, 5.494], [1.882, 5.535, 10.761], [3.929, 4.279, 11.768], [8.254, 5.001, 9.721], [9.943, 1.676, 7.595], [5.012, 8.407, 10.23], [5.21, 1.019, 7.876], [3.895, 9.702, 12.227], [11.712, 0.631, 24.373], [11.856, 1.664, 20.141], [11.549, 9.579, 20.73], [2.963, 3.024, 22.357], [4.715, 4.441, 22.838], [2.963, 1.779, 23.945], [9.968, 7.023, 23.948], [3.905, 6.684, 15.508], [8.215, 4.442, 22.838], [10.139, 2.656, 20.197], [8.241, 9.438, 20.805], [6.435, 4.505, 16.574], [10.255, 6.977, 15.1], [4.42, 1.796, 17.054], [3.288, 0.936, 15.681], [9.974, 8.273, 22.365], [9.959, 1.79, 18.188], [2.964, 5.552, 22.558], [11.716, 9.688, 22.851], [2.966, 8.273, 22.365], [2.724, -0.108, 19.712], [3.912, 1.415, 20.055], [11.719, 8.32, 24.327], [4.714, 8.322, 24.321], [9.964, 1.776, 23.943], [4.712, 3.074, 24.313], [8.133, 1.999, 19.932], [7.718, 1.402, 17.974], [11.713, 3.072, 24.318], [6.463, 0.303, 22.554], [1.734, -0.018, 17.936], [8.074, 3.118, 16.878], [7.158, 9.837, 18.581], [11.609, 4.171, 20.756], [9.942, 8.475, 20.212], [2.954, 3.113, 20.143], [6.466, 5.556, 22.55], [10.396, 6.509, 19.78], [8.212, 3.073, 24.309], [4.702, 4.079, 20.681], [4.712, 9.69, 22.847], [6.417, 8.554, 20.14], [4.719, 5.879, 24.366], [8.697, 0.058, 16.675], [9.966, 0.3, 22.559], [10.664, 1.763, 15.774], [10.177, 4.223, 18.8], [5.481, 7.922, 18.309], [4.714, 0.633, 24.369], [8.283, 4.433, 20.684], [2.962, 0.301, 22.56], [6.461, 3.029, 22.354], [8.214, 9.69, 22.846], [6.206, 0.639, 16.556], [8.216, 5.879, 24.365], [3.035, 7.654, 17.106], [9.97, 3.024, 22.357], [9.967, 5.552, 22.554], [2.864, 9.625, 16.233], [6.508, 3.373, 20.143], [6.462, 1.779, 23.939], [6.467, 7.026, 23.944], [11.715, 5.878, 24.37], [11.716, 4.439, 22.842], [5.976, 2.32, 18.524], [2.966, 7.024, 23.949], [2.423, 5.358, 19.069], [8.217, 8.321, 24.318], [4.604, 9.445, 20.75], [6.465, 8.278, 22.362], [8.212, 0.633, 24.367], [10.124, 3.543, 16.734], [2.785, 8.178, 19.581], [3.171, 3.066, 18.085], [3.693, 6.972, 12.02], [4.219, 10.176, 17.829], [8.42, 9.238, 17.602], [8.275, 6.697, 15.388], [10.549, 0.249, 16.999], [4.773, 8.77, 15.545], [3.69, 8.053, 20.906], [4.127, 5.43, 17.23], [11.919, 4.526, 16.757], [6.819, 4.847, 18.665], [8.852, 5.834, 17.232], [7.958, 7.235, 19.688], [5.924, 9.289, 16.903], [11.912, 4.798, 15.208], [7.604, 8.282, 16.555], [2.523, 5.657, 14.657], [2.55, 8.283, 14.58], [9.83, 9.172, 18.314], [5.2, 3.226, 15.93], [8.649, 5.615, 19.089], [10.648, 3.948, 14.737], [11.237, 8.154, 14.06], [5.983, 6.297, 15.662], [10.538, 2.454, 14.316], [2.736, 4.529, 17.614], [3.782, 6.782, 18.745], [11.407, 5.279, 19.612], [11.309, 9.55, 15.733], [10.114, 1.626, 13.131], [0.842, 7.413, 12.325], [4.751, 6.929, 20.439]]}, "run_times": ["melt and quench of 2 cells with the learned potential PET-MAD, 64 runs (177 atoms): 2,100 to 5,420 s each on 4 vCPUs (AMD EPYC, Intel Xeon).", "r²SCAN relaxation, 127 runs (177 atoms): 115 to 738 s each on 16 vCPUs (AMD EPYC, Intel Xeon).", "HSE06 single point, 4 runs (177 atoms): 435 to 541 s each on 16 vCPUs (AMD EPYC)."]}